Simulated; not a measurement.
{"formula": "RuAu5Zn6", "space_group": "Cmmm", "property": "Mössbauer parameters", "of": {"nucleus": "197Au"}, "method": {"name": "r²SCAN", "program": "dft", "known_error": "Those of linear gold(I) were 11 to 38% too small, and those of square-planar gold(III) up to 1.9 mm/s off, most of all where the measured one is near zero."}, "notes": ["Spin–orbit coupling is left out, which can move the gradients at and beside Au. In our tests it moved some heavy elements' by next to nothing, and Bi's in Bi₂Se₃ by over half.", "Where the asymmetry is near 1, the signs and Vzz's axis say little."], "values": {"sites": {"Au1": {"isomer_shift_mm_per_s": null, "quadrupole_splitting_mm_per_s": 0.39, "Vzz_1e21_V_per_m2": 3.22, "asymmetry": 0.94, "Vzz_axis": "along c"}, "Au2": {"isomer_shift_mm_per_s": null, "quadrupole_splitting_mm_per_s": 1.72, "Vzz_1e21_V_per_m2": 16.0, "asymmetry": 0.27, "Vzz_axis": "along c"}, "Au3": {"isomer_shift_mm_per_s": null, "quadrupole_splitting_mm_per_s": 1.17, "Vzz_1e21_V_per_m2": 11.1, "asymmetry": 0.04, "Vzz_axis": "along c"}}}, "structure": {"cell": {"a": 4.085, "b": 12.354, "c": 7.236}, "sites": [["Ru", "2a", 0, 0, 0], ["Au", "2d", 0, 0, 0.5], ["Au", "4i", 0, 0.3322, 0], ["Au", "4j", 0, 0.3298, 0.5], ["Zn", "4l", 0, 0.5, 0.2389], ["Zn", "8n", 0, 0.1592, 0.2436]], "relaxed_in": "r²SCAN", "starting_structure": "a calculated one from the Alexandria database"}, "ground_state": {"method": "r²SCAN", "program": "dft", "energy_above_hull_meV_per_atom": 38, "magnetic_order": "none"}, "notes_on_the_results": {"notes": ["The parameters are for atoms at rest. Velocities are for the γ ray of 77.3 keV. The splitting has the sign of eQVzz, for the ground level's tabulated quadrupole moment Q of +547 mb (Stone, IAEA, INDC(NDS)-0833, 2021). A site's number counts its element's sites in the structure's order.", "At Au1 the isomer shift comes out as +1.12 mm/s.", "At Au2 the isomer shift comes out as +1.99 mm/s.", "At Au3 the isomer shift comes out as +2.10 mm/s.", "By Löwdin's projections in the DFT code, Au1's d orbitals hold 9.78 electrons, and dxy + dx²−y² − (dxz + dyz)/2 − dz² is −0.01, with z along the axis of Vzz; Au2's d orbitals hold 9.74 electrons, and dxy + dx²−y² − (dxz + dyz)/2 − dz² is −0.03, with z along the axis of Vzz; Au3's d orbitals hold 9.78 electrons, and dxy + dx²−y² − (dxz + dyz)/2 − dz² is −0.02, with z along the axis of Vzz. These counts move charge from anions to cations, so they compare only between sites with like neighbours, and to about 0.03 electron. A positive imbalance makes Vzz more positive, but uneven p orbitals, which aren't counted, often outweigh it.", "The isomer shift is against a source in Pt, from the density at the nucleus by a straight line that is fitted to the measured shifts of 12 sites. It misses those by nearly a fifth of their range, so the shift isn't given as a value."]}, "run_times": {"this_property": ["r²SCAN single point with electric field gradients (12 atoms, 1,120 k-points): 1.7 min on 4 vCPUs (Intel Xeon).", "r²SCAN single point with electric field gradients on a coarser k-mesh as a check (12 atoms, 480 k-points): 57 s on 4 vCPUs (Intel Xeon).", "r²SCAN single point (12 atoms, 480 k-points): 59 s on 4 vCPUs (Intel Xeon).", "Together these used 15 vCPU-minutes."]}}